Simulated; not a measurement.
{"formula": "RbY(SeO3)2", "space_group": "Pnma", "property": "orbital make-up of the electronic states", "method": {"name": "r²SCAN, with Löwdin's projections of the states", "program": "our DFT code", "known_error": "In our tests on 61 crystals, our DFT code and VASP agreed within 0.05 eV on a centre and 1 point on a share nine times in ten, but another choice of orbitals often changes a share by 10 to 60% of itself, and typically moves a centre by 0.1 eV, or by 0.3 for an early metal's d and 0.7 for a metal's p."}, "notes": ["Our DFT code projects the states on free atoms' orbitals, made orthogonal by Löwdin's method, and our own script averages over energy, so counts and shares are approximate.", "A shell's centre is the mean energy of the middle 80% of its filled states, over all its element's atoms, and its marks are the means around their 10% and 90% points. Its count includes its share of the bonds, so a formally empty shell has one too.", "What a shell has below the lowest energy that is counted, as in the 2s bands of N, O and F, is left out, so its count can be short.", "Energies are from the valence-band top, and states are counted down to −12 eV, or −17 for Rb 4p. A shell may have gaps between its marks, so its centre is a mean and needn't be a level. Weight in a distant band can pull a mark far out, and the centre too.", "The shares of the highest filled and the lowest empty state are means over any states that are degenerate with them. Those within 0.3 eV can differ, since a flatter band nearby can outweigh that state.", "The rest of the states lies in shells that aren't named, such as most elements' outer s, or in no orbital, as between the atoms. Most metals' empty p shells aren't projected on, so their neighbours' counts and shares take in part of that weight.", "The d shell of Y is wide enough to take in part of the neighbours' states, so its weight in the filled states can be too high.", "These states are calculated without spin–orbit coupling, which would split Rb 4p and Se 4p.", "The remaining notes are on the crystal's structure and ground state.", "The gap in r²SCAN is typically 20 to 30% too narrow, by our tests."], "structure": {"cell": {"a": 13.838, "b": 5.78, "c": 8.812}, "sites": [["Rb", "4c", 0.1265, 0.25, 0.009], ["Y", "4c", 0.399, 0.25, 0.1904], ["Se", "4c", 0.2028, 0.25, 0.4824], ["Se", "4c", 0.4379, 0.25, 0.7856], ["O", "4c", 0.3191, 0.25, 0.4172], ["O", "4c", 0.4749, 0.25, 0.9677], ["O", "8d", -0.0001, 0.5216, 0.2122], ["O", "8d", 0.205, 0.0211, 0.6029]], "relaxed_in": "r²SCAN", "starting_structure": "a measured one from the Crystallography Open Database"}, "values": {"filled_shells": {"Rb 4p": {"electrons_per_atom": 6.0, "centre_eV": -8.62, "lower_mark_eV": -8.7, "upper_mark_eV": -8.5}, "Y 4d": {"electrons_per_atom": 1.2, "centre_eV": -3.2, "lower_mark_eV": -7.1, "upper_mark_eV": -1.1}, "Se 4p": {"electrons_per_atom": 2.1, "centre_eV": -4.72, "lower_mark_eV": -5.9, "upper_mark_eV": -1.2}, "O 2p": {"electrons_per_atom": 4.9, "centre_eV": -2.42, "lower_mark_eV": -5.7, "upper_mark_eV": -0.7}}, "shares_within_0.3_eV_of_the_valence_band_top_percent": {"O 2p": 73, "Se 4p": 12, "Y 4d": 1, "the rest": 14}, "shares_within_0.3_eV_of_the_conduction_band_bottom_percent": {"Se 4p": 46, "O 2p": 21, "Y 4d": 9, "the rest": 24}, "shares_of_the_highest_filled_state_percent": {"O 2p": 73, "Se 4p": 13, "Y 4d": 1, "the rest": 14}, "shares_of_the_lowest_empty_state_percent": {"Se 4p": 48, "O 2p": 19, "Y 4d": 12, "the rest": 21}}, "ground_state": {"method": "r²SCAN", "program": "our DFT code", "energy_above_hull_meV_per_atom": 0, "magnetic_order": "none"}, "notes_on_the_results": {"notes": ["The highest energy at which Rb 4p holds most of the states is −8.49 eV, and the next band begins 2.80 eV above that."]}, "run_times": {"this_property": ["Our DFT code, r²SCAN single point with density of states (40 atoms, 45 k-points, 280-point k-mesh for the density of states): 1.8 min on 16 vCPUs (AMD EPYC)."]}}